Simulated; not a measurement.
{"formula": "BaAuAs", "space_group": "P6_3/mmc", "property": "phonon-limited electrical resistivity", "method": {"name": "An attempt at harmonic phonons and their coupling to the electrons by linear response in PBEsol, with spin–orbit coupling, and then at the Boltzmann equation, whose result our own script scales to the converged plasma energy", "program": "dft"}, "notes": ["The second relaxation and the linear response have no dispersion forces.", "The second relaxation has no spin–orbit coupling.", "It's in PBEsol since the DFT code's linear response in r²SCAN doesn't take spin–orbit coupling."], "caution": "Some of these results are doubtful; see the notes after them.", "values": {"resistivity_300K_microohm_cm": null}, "structure": {"cell": {"a": 4.553, "c": 9.032}, "sites": [["Ba", "2a", 0, 0, 0], ["Au", "2c", "1/3", "2/3", 0.25], ["As", "2d", "1/3", "2/3", 0.75]], "relaxed_in": "r²SCAN+rVV10", "starting_structure": "a calculated one from the Materials Project"}, "ground_state": {"method": "r²SCAN+rVV10", "program": "dft", "energy_above_hull_meV_per_atom": 0, "magnetic_order": "none"}, "notes_on_the_results": {"notes": ["No value is given. It is a semimetal or a poor metal, with a plasma energy of 1.2 eV in PBEsol, whose few carriers depend too much on the functional and the mesh.", "The run's numbers follow all the same. They may be far off.", "The DFT code relaxed the crystal again in PBEsol, where its volume is 1.9% smaller. Linear response gave its harmonic phonons and their coupling to the electrons, with spin–orbit coupling, on a mesh that stands for a supercell 14 Å wide. The electrons' smearing of 0.4 eV, with which the phonons were calculated, can hide a weak charge-density wave. For the sums over the Fermi surface, the phonons and their coupling were interpolated onto a much denser mesh.", "By the Boltzmann equation, phonons give a perfect crystal 77.0 μΩ cm at 300 K, as the inverse of its mean conductivity. It is 55.2 in the plane of a and b, and 372 along c.", "Carriers, in PBEsol: a plasma energy of 1.21 eV, 0.08 states per eV per atom at the Fermi level, and a root mean square speed of 0.42 × 10⁶ m/s. The plasma energy is a root mean square over directions. It is 1.43 in the plane of a and b, and 0.552 along c.", "Scattering: λ = 0.09, and λ_tr = 0.10 with each collision counted by how much it turns the current. Half of λ_tr comes from phonons under 10.8 meV. The lifetime, by Drude's formula, is 43.1 fs.", "In μΩ cm, the resistivity is 1207 λ_tr over the square of the plasma energy in eV, times 0.98 for how fully 300 K excites the phonons, and times 0.97 for the rest: the current favours the states that scatter least, and the bands change within kT of the Fermi level. With only the temperature and the phonons' excitation changed, as in Ziman's formula, it rises by 0.346% per K at 300 K, and falls to 15 μΩ cm at 77 K, where that formula errs high. Half of the resistivity at 77 K comes from phonons under 10.7 meV.", "The mean free path, weighted by the current, is 19.2 nm. A square wire 8 nm wide along the best of three directions at right angles would have 150 μΩ cm, if its walls scatter every electron diffusely. Wires in other directions may differ: in our two tests on cubic metals, they gave up to 7% more in NiAl, and about twice as much in ReO₃.", "By Drude's formula, the resistivity is scaled from the plasma energy on the Fermi surface's mesh to the converged one. The mean free path isn't scaled, and its change with the mesh isn't given. With an eighth of the points on the mesh for the Fermi surface, the resistivity comes out 30% lower, and changes by up to 31% along single directions, and the wire's differs by 8%. That is usually mostly the coarser mesh's own error, and no error bar. The density of states on the mesh for the Fermi surface is 10% below the converged one, so λ is probably about as much too low. The figure that is given for the states at the Fermi level is the converged one, and not the mesh's. The phonons' own mesh wasn't refined. At q = (0.5, 0, 0) and q = (0.5, 0, 0.5) in the reciprocal axes of the cell that is given, where a distortion would double the primitive cell, the phonons are merely interpolated, so an instability there could be missed. The usual correction of the interpolated phonons, from the Fermi surface's mesh, couldn't be had, so they are interpolated plainly, which can put λ a fifth or more off."], "on_the_method": {"known_error": "In our tests on 16 heavy metals it gave 0.6 to 1.3 times the measured resistivities, and typically 0.85 times. Those runs had passed the checks that this one failed."}}, "run_times": {"this_property": ["PBEsol single point, 3 runs (6 atoms): from 5 s (75 k-points) to 11 s (726 k-points) on 4 vCPUs (AMD EPYC), summing to 25 s.", "PBEsol relaxation, 2 runs (6 atoms): 13 s (196 k-points, 5 steps) and 13 s (320 k-points, 3 steps) on 4 vCPUs (AMD EPYC).", "PBEsol+SOC DFPT electron–phonon coupling with its ground state, Boltzmann resistivity and Eliashberg equations (6 atoms, 144 k-points, 18-point q-mesh, 3,888-point fine k- and q-mesh): 39 min on 60 vCPUs (Intel Xeon).", "Together these used 39 vCPU-hours."]}}